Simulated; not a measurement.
{"formula": "RhSi3P3", "space_group": "P2_1", "property": "refractive index and optical absorption", "method": {"name": "r²SCAN by independent particles, moved to HSE06's gap, without excitons, local fields, phonons or spin–orbit coupling", "program": "dft", "known_error": "In our tests on 54 crystals with direct gaps over 1.2 eV, it missed the refractive index measured below the gap by 3% on average, while Abbe numbers were about a quarter too high, and absorption near the edge was often only half the measured."}, "notes": ["The onsets share the error of HSE06's gap. In our tests on 13 compounds of Ru, Rh or Os without moments, to which it gave under 2.3 eV, HSE06's gap was always wider than the measured one, by 0.35 eV on average.", "Coordinates of k are in the reciprocal axes of the conventional cell.", "The remaining notes are on the crystal's structure and ground state.", "The gap in r²SCAN is typically 20 to 30% too narrow, by our tests."], "caution": "Some of these results are doubtful; see the notes after them.", "values": {"refractive_index_at_long_wavelengths": 3.72, "electronic_permittivity": 13.9, "refractive_index_at_589_nm": 4.66, "refractive_index_at_589_nm_by_polarisation": {"nearly perpendicular to the bc plane": 4.52, "along b": 4.65, "at 10° from c": 4.8}, "birefringence_at_long_wavelengths": 0.081, "birefringence_at_589_nm": 0.284, "abbe_number": null, "onset_of_direct_absorption_at_1_per_μm_eV": 2.09, "onset_above_band_gap_eV": 0.31, "onset_of_direct_absorption_at_10_per_μm_eV": 2.29, "direct_absorption_at_589_nm_per_μm": 1.2, "efficiency_of_an_ideal_solar_cell_0.5_μm_thick_by_direct_absorption_percent": 17.4}, "structure": {"cell": {"a": 6.065, "b": 5.865, "c": 13.061, "beta": 90.02}, "sites": [["Rh", "2a", 0.012, 0, 0.3795], ["Rh", "2a", 0.4849, 0.0705, 0.8796], ["Si", "2a", 0.0626, 0.531, 0.9299], ["Si", "2a", 0.0849, 0.3751, 0.4515], ["Si", "2a", 0.1604, 0.5019, 0.1821], ["Si", "2a", 0.3739, 0.9655, 0.715], ["Si", "2a", 0.3719, 0.9456, 0.4279], ["Si", "2a", 0.4683, 0.9487, 0.1727], ["P", "2a", 0.0305, 0.1123, 0.6747], ["P", "2a", 0.1133, 0.1436, 0.9267], ["P", "2a", 0.1304, 0.1136, 0.2111], ["P", "2a", 0.3589, 0.5785, 0.6814], ["P", "2a", 0.4034, 0.6869, 0.9476], ["P", "2a", 0.4386, 0.5535, 0.4301]], "relaxed_in": "r²SCAN", "starting_structure": "a guess, made by putting other elements into another crystal's structure, and relaxing or resizing it with learned potentials"}, "ground_state": {"method": "r²SCAN", "program": "dft", "energy_above_hull_meV_per_atom": 26, "magnetic_order": "none"}, "notes_on_the_results": {"notes": ["Every transition is moved up by 0.39 eV, which makes the least direct gap 2.04 eV, as in HSE06. The band gap in HSE06 is 1.78 eV, and without phonons nothing is absorbed between the two.", "The transition across r²SCAN's least direct gap, at a point near k = (0.3, 0.42, 0.08), is weak: its Kane energy 2|p|²/m is 0.16 eV, as a mean over polarisations. The first transition at that point whose mean Kane energy is 1 eV or more lies 0.54 eV higher.", "The polarisations' onsets lie close together: their spread, from where one reaches 1 per μm to where all do, is 0.06 eV.", "Up to 9 eV, the mean ε₂, smoothed, has a peak of 20 at 3.9 eV.", "Light of 589 nm lies above the direct gap, so the index there is the real part of a complex one, which we haven't tested and which can change fast with the wavelength. The mean index rises by 0.5267 from 656 to 486 nm, for an Abbe number of 7.0, which doesn't count, since the crystal absorbs at or near those wavelengths.", "Sunlight (AM1.5G) offers 20.2 mA/cm² above the band gap of 1.78 eV, of which a film 500 nm thick on a mirror, with no reflection at its front, absorbs 12.9 by direct transitions. With only the radiative loss of a perfect absorber with that gap, a film's efficiency would be 17.4%.", "The remaining notes are on the crystal's structure and ground state.", "The crystal lies 26 meV per atom above another structure of this formula, one from our own calculations in space group Cm."]}, "run_times": {"this_property": ["HSE06 single point with band energies (28 atoms, 36 k-points, bands at 11 k-points): 68 s on 32 vCPUs (AMD EPYC).", "r²SCAN single point with independent-particle optics (28 atoms, 40 k-points, 114 empty bands): 14 min on 4 vCPUs (AMD EPYC).", "r²SCAN single point with independent-particle optics (28 atoms, 40 k-points, 1 k-point for the optics, 62 empty bands): 19 s on 16 vCPUs (AMD EPYC).", "Together these used 96 vCPU-minutes."]}}